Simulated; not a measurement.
{"material": "amorphous Ga₁₉Si₁₁Te₅₁Se₁₉", "nominal_atomic_percent": {"Ga": 19.0, "Se": 19.0, "Si": 11.0, "Te": 51.0}, "how_its_cells_were_made": "A learned potential (a NEP) cooled 6 melts of about 100 atoms (starting temperature 1200 K) at 0.7 K/ps, under 0.3 GPa, and another, PET-MAD, annealed them. VASP, in r²SCAN+rVV10 without spin, then relaxed each glass's atoms and volume at 0 K. The melts were cooled under a load, which was chosen to bring six trial glasses near their measured densities. So fast a quench leaves more disorder than a real glass has, and the composition may really crystallise or unmix.", "cell": "Number 3 of 6. One cell's values scatter about the glass's.", "atoms_in_the_cell": {"Ga": 18, "Se": 19, "Si": 11, "Te": 50}, "structure": {"method": "A learned potential's quench, last relaxed in r²SCAN+rVV10 by our DFT code.", "cubic_cell_side_angstrom": 14.799, "positions_angstrom": {"Ga": [[0.55, 13.07, 9.79], [5.88, 10.79, 10.81], [11.62, 4.54, 0.38], [5.44, 0.84, 2.06], [6.54, 7.26, 3.44], [8.01, 1.82, 7.76], [5.08, 13.2, 13.05], [9.14, 7.08, 0.68], [8.45, 13.37, 0.8], [8.74, 0.38, 4.15], [13.25, 13.79, 12.82], [2.84, 6.34, 3.9], [3.79, 10.09, 3.51], [9.8, 5.55, 3.54], [14.52, 5.97, 6.82], [12.14, 4.91, 10.01], [13.69, 7.84, 14.39], [2.87, 4.0, 0.87]], "Se": [[1.08, 12.06, 5.39], [14.59, 11.95, 13.73], [6.48, 2.96, 12.25], [5.21, 8.72, 1.89], [13.12, 6.27, 1.3], [12.12, 11.72, 4.95], [13.58, 0.05, 6.59], [8.32, 13.0, 5.05], [11.14, 0.47, 4.16], [11.64, 12.3, 11.74], [7.7, 5.63, 2.11], [2.12, 13.63, 8.05], [8.22, 3.89, 9.05], [11.89, 9.16, 13.64], [2.08, 1.11, 5.17], [6.49, 12.1, 1.84], [4.9, 14.41, 4.04], [4.7, 5.02, 10.01], [2.72, 6.3, 1.53]], "Si": [[4.91, 4.64, 12.27], [11.86, 13.36, 3.3], [6.3, 12.66, 4.16], [2.37, 3.08, 6.29], [7.22, 9.9, 1.82], [13.07, 10.77, 12.57], [0.51, 12.03, 3.16], [11.28, 6.41, 7.14], [0.98, 0.48, 7.07], [13.81, 12.57, 6.29], [6.26, 3.34, 9.99]], "Te": [[0.5, 2.68, 1.18], [2.67, 3.94, 13.08], [13.74, 10.21, 2.39], [3.6, 8.3, 12.99], [5.28, 10.81, 5.48], [13.22, 11.87, 8.67], [2.71, 11.94, 1.94], [9.07, 6.14, 6.0], [11.12, 3.51, 2.72], [7.73, 13.24, 13.09], [0.91, 9.09, 0.78], [9.06, 14.63, 9.04], [1.7, 6.7, 8.35], [8.46, 10.94, 10.56], [8.44, 9.67, 8.11], [0.99, 4.65, 4.79], [1.76, 9.16, 7.13], [4.84, 3.63, 6.61], [8.05, 1.0, 1.64], [0.07, 0.34, 11.27], [9.88, 5.55, 13.57], [10.84, 7.1, 9.55], [0.37, 7.22, 12.25], [2.0, 11.02, 10.72], [5.83, 6.65, 13.48], [1.58, 0.17, 0.61], [1.14, 2.6, 8.44], [12.95, 7.84, 5.93], [4.27, 0.51, 14.45], [14.57, 4.87, 10.97], [8.21, 2.58, 5.33], [8.48, 9.12, 3.9], [13.04, 2.79, 13.6], [10.92, 7.8, 2.53], [7.09, 7.48, 9.07], [4.99, 6.56, 5.39], [11.52, 0.86, 9.66], [4.75, 8.89, 9.38], [1.67, 8.69, 4.35], [8.42, 9.39, 14.51], [12.57, 4.18, 7.43], [10.87, 2.95, 11.38], [5.31, 1.46, 8.48], [14.22, 9.46, 10.51], [14.19, 14.24, 2.73], [10.77, 12.24, 1.3], [4.56, 3.19, 2.63], [4.4, 13.0, 10.54], [11.89, 0.44, 14.56], [5.27, 10.53, 13.48]]}}, "density": {"method": "The volume that VASP's r²SCAN+rVV10 gave after the learned potential's quench.", "known_error": "It was about 4% under the measured density in 32 chalcogenide glasses and films.", "g_per_cm3": 4.84}, "thermal_conductivity": {"method": "Calculated by the harmonic theory of Allen and Feldman, in r²SCAN+rVV10 without spin, by our plane-wave PAW DFT code. That relaxed the cell's atoms again at its volume, to 0.003 eV/Å, and found its force constants by perturbation theory, at 420 eV and Γ. They were interpolated to 4×4×4 wavevectors. The long-ranged forces of the Born charges are left out in this cell, where the filled and empty levels at that k-point, which may be a defect's, lie within 0.5 eV, and the levels there are smeared by 0.05 eV. A mode's diffusivity sums its couplings to the others by the heat flux, and we gave that sum's delta function a Gaussian's standard deviation of 0.36 meV, which is four spacings of the lower half of the modes. The modes have Bose–Einstein statistics, and the structure is frozen at every temperature. Anharmonicity, the long free paths of sound waves, any electrons' heat and a film's interfaces are left out.", "known_error": "It usually reads low, and it failed its check on changes. For about 35 chalcogenide glasses and films at room temperature, it gave a median of about 0.75 of the measured value, and 0.6 to 1.15 for eight in ten. Most bulk selenides read about 0.7, as did Ge₂Sb₂Te₅, the best-measured film, while one laboratory's films and two Te-rich glasses mostly read high. It followed the changes among bulk Ge–Ga–Se glasses, but among like tellurides it did worse than assuming none. Other temperatures are unchecked, and many such glasses soften or crystallise below 600 K.", "at_300_k_w_per_m_k": 0.126, "along_x_y_and_z_at_300_k_w_per_m_k": [0.124, 0.131, 0.123], "by_temperature_w_per_m_k": {"100 K": 0.118, "150 K": 0.123, "200 K": 0.125, "250 K": 0.126, "300 K": 0.126, "400 K": 0.127, "500 K": 0.127, "600 K": 0.127}}, "run_times": ["r²SCAN+rVV10 relaxation, perturbation theory and Allen–Feldman sums in our DFT code (98 atoms): 3,266 s on 16 vCPUs (AMD EPYC)."]}